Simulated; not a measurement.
{"formula": "Bi2Cu2O2TeSe", "space_group": "P4mm", "property": "lattice thermal conductivity", "of": {"temperature_K": 300}, "method": {"name": "the phonons' Boltzmann equation with three-phonon, four-phonon and isotope scattering, and wave-like tunnelling between branches, on forces from r²SCAN", "program": "The DFT code, phono3py 4.13 and FourPhonon 1.3, with our own scripts for the force constants", "known_error": "In our tests near 300 K, some in PBEsol, crystals that were too anharmonic for this method or had imaginary modes came out at 0.3 to 4 times the measured value."}, "notes": ["Te and Se are ordered here on sites with like surroundings, over which a real sample may mix them at random. The conductivity is the ordered model's. Scattering by disorder is left out, so the disordered alloy's may be several times lower, above all where it mixes unlike masses.", "An element's sites are numbered in the order in which the structure lists them.", "Wavevectors q are in the reciprocal axes of the conventional cell.", "The vibrations are calculated without spin–orbit coupling, which can shift them with such heavy atoms.", "The remaining notes are on the crystal's structure and ground state.", "r²SCAN puts Cu's and Ag's filled d levels too high, so such a compound's gap is typically 0.6 to 1.1 eV too narrow, and can close.", "With spin–orbit coupling a gap in r²SCAN is usually too narrow, so it needn't be nearer the real one than the gap without."], "caution": "Some of these results are doubtful; see the notes after them.", "values": {"conductivity_W_per_m_K": null}, "structure": {"cell": {"a": 3.973, "c": 9.343}, "sites": [["Bi", "1a", 0, 0, 0], ["Bi", "1b", 0.5, 0.5, 0.2642], ["Cu", "2c", 0.5, 0, 0.6536], ["O", "2c", 0.5, 0, 0.1286], ["Te", "1a", 0, 0, 0.4628], ["Se", "1b", 0.5, 0.5, 0.8128]], "relaxed_in": "r²SCAN", "starting_structure": "a calculated one from the Open Quantum Materials Database"}, "ground_state": {"method": "r²SCAN", "program": "dft", "energy_above_hull_meV_per_atom": 24, "magnetic_order": "none"}, "notes_on_the_results": {"notes": ["The conductivity isn't settled, since at 300 K the calculated widths of its phonons are on average 14.3% of their frequencies, and we trust this perturbation theory only up to 8%. Without four-phonon scattering, whose calculated rates are unsure once they are so high, the mean width would be 8.6%. The fitted force constants give no imaginary phonon.", "The solution itself came to 0.71 W/(m K), as a mean over directions. That and the figures below may be far off, and count as no values. In our tests, crystals that were too anharmonic mostly came out at 0.4 to 0.9 times their measured conductivities, but CuI at 4 times. The force constants were fitted to the forces in 140 randomly displaced supercells, without the long-range forces of Born charges, for which the crystal's gap in r²SCAN is too narrow.", "By direction, the solution came to 0.91 W/(m K) in the plane of a and b, and 0.30 along c.", "The heat capacity is 2.10 MJ/(m³ K). In displacements as large as classical thermal motion's, the cubic forces are 23% of the harmonic ones. The strongest bonds set that figure, which says little of a loosely held atom. Over all the modes, most of which carry little heat, the phonons' widths are on average 14.3% of their frequencies, and would be 8.6% without four-phonon scattering. Four-phonon collisions make 30% of the scattering of those that carry the heat.", "Half of the heat is carried by phonons below 54 cm⁻¹, and nine tenths below 320, in a spectrum that reaches 446 and whose widest gap runs from 178 to 214. Half is carried by free paths of over 1.2 nm, in modes that hold 4.8% of the heat capacity. Half is carried by phonons that are faster than 1.9 km/s, and half by those that live longer than 1.1 ps. These medians follow whichever modes still carry the heat, so more scattering can raise them. Those figures are of the mean over directions. In the worst one, half of the heat is carried by modes that hold 0.05% of the heat capacity, and the carriers' velocities have a median component that way of 1.3 km/s, and their lifetimes a median of 11 ps. In the best, those are 3.4%, 1.6 km/s and 0.76 ps.", "By frequency, in steps of 50 cm⁻¹ from zero, the shares of the heat are 48, 14, 7, 1, 5, 10, 8 and 4%, with 2% above 400. By branch, counted from the lowest at each wavevector, the first 6 carry 8, 18, 18, 6, 4 and 1%, and the other 18 together 46%.", "These are the 8 modes with the largest shares of the heat on this mesh of 1,125 wavevectors, each with its number of equivalent wavevectors, its frequency, speed and lifetime, and their joint share: branch 3 at q = (1/15, 0, 0), ×4, 22 cm⁻¹, 3.8 km/s, 12 ps, 5.6%; branch 3 at q = (0, 0, 1/5), ×2, 24 cm⁻¹, 3.3 km/s, 17 ps, 4.2%; branch 2 at q = (1/15, 0, 1/5), ×8, 16 cm⁻¹, 1.7 km/s, 17 ps, 3.6%; branch 3 at q = (1/15, 1/15, 0), ×4, 31 cm⁻¹, 3.6 km/s, 7.0 ps, 2.7%; branch 2 at q = (1/15, 1/15, 0), ×4, 14 cm⁻¹, 1.7 km/s, 21 ps, 1.9%; branch 2 at q = (1/15, 0, 0), ×4, 12 cm⁻¹, 2.0 km/s, 11 ps, 1.4%; branch 2 at q = (1/15, 1/15, 1/5), ×8, 19 cm⁻¹, 1.6 km/s, 8.1 ps, 1.2%; branch 3 at q = (1/15, 0, 1/5), ×8, 28 cm⁻¹, 2.4 km/s, 2.5 ps, 1.0%. The modes nearest Γ also stand for the longer waves that the mesh misses, so their shares, and those of the lowest frequencies, depend on the mesh. The four-phonon rates are sampled at random, so the lifetime and share of a mode that is scattered mostly that way can be far off.", "It would be 40% higher without four-phonon scattering, the same with one isotope of each element, and 1% lower by relaxation times, which treat every collision as resisting the flow. Tunnelling between modes gives 31% of it, or 0.22 W/(m K), which is left out of the shares of the heat above. Our own correction for the longest sound waves, which phono3py's mesh samples poorly, gives 6% of the conductivity. In grains of 100 nm, whose walls scatter every phonon, it is 0.66 W/(m K), or 93% as much. That includes 0.22 W/(m K) of tunnelling, which was calculated again with the walls' scattering added to the modes' widths. Of the heat in those grains, tunnelling aside, half is carried below 63 cm⁻¹ and nine tenths below 324, and the lowest three branches carry 39%. With tunnelling, the conductivity within such a grain is 0.87 W/(m K) along a, 0.87 along b and 0.26 along c. Tunnelling isn't calculated again for the mean values without four-phonon scattering and with one isotope of each element, but is held at 0.22 W/(m K).", "By the fitted force constants, the lowest optical mode at Γ is 37 cm⁻¹, moving the atoms mostly perpendicular to c, with 42% of its kinetic energy on Bi (22% on Bi1 and 19% on Bi2), 24% on Cu, 24% on Se and 11% on Te; and the lowest mode of the waves that double the cell, at Z, is 14 cm⁻¹, moving the atoms mostly perpendicular to c, with 85% of its kinetic energy on Bi (43% on Bi1 and 42% on Bi2). Under 40 cm⁻¹ the fit can be off by tens of cm⁻¹, and can hide a weak instability. A mode can be low because its atoms are heavy, so these shares needn't show which atom is held most loosely.", "At 300 K its phonons are strongly damped. Heat then also shifts their frequencies, which is left out, and can change the value by a third or more.", "Its harmonic spectrum, by frozen waves, leaves it unsettled whether any mode is imaginary.", "The remaining notes are on the crystal's structure and ground state.", "Spin–orbit coupling takes the ground state's density of states at the Fermi level from 0.00 to 0.03 per eV per atom."]}, "run_times": {"this_property": ["Drawing of randomly displaced supercells: 1 s on 4 vCPUs (AMD EPYC).", "r²SCAN single point, 144 runs: from 8 s (24 atoms, 45 k-points) to 71 s (40 atoms, 4×4×4 k-mesh) on 16 vCPUs, summing to 59 min.", "phono3py and FourPhonon, phonon Boltzmann transport with three-phonon scattering and randomly sampled four-phonon processes, after a fit of force constants to given forces (8 atoms, 1,125 three-phonon q-points): 2.6 min on 16 vCPUs (Intel Xeon).", "Together these used 16 vCPU-hours."]}}